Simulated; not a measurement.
{"formula": "Sr3V2O8", "space_group": "R-3m", "property": "point defect", "of": {"defect": "Sr vacancy", "site": ["Sr", "6c", 0, 0, 0.202]}, "method": {"name": "r²SCAN supercell at one k-point, searched from several starting structures in PBEsol, corrected for its size, and set against HSE06's band edges", "program": "VASP 6.6.1, with our DFT code for the band edges and the permittivity, and pydefect 0.10.1 for the correction", "known_error": "This sort of defect wasn't checked systematically, but donors' levels deeper than 0.1 eV were 0.4 eV from measured ones on average, and anion vacancies' 0.6 eV; formation energies were 0.5 eV off for Schottky and Frenkel pairs, nearly all in halides, and a like calculation of neutral oxygen vacancies was 0.8 eV off."}, "notes": ["Only the nearest neighbours are listed, so longer bonds may be left out.", "The remaining notes are on the crystal's structure and ground state.", "In our tests on thirteen oxides of pentavalent V, the gap in r²SCAN was from 13% narrower than the measured one to 30% wider, and more often wider."], "caution": "Some of these results are doubtful; see the notes after them.", "values": {"stable_charges": null, "transition_levels": null, "formation_energy_with_fermi_level_at_valence_band_top_eV": null, "formation_energy_with_fermi_level_in_mid_gap_eV": null}, "structure": {"cell": {"a": 5.609, "c": 20.12}, "sites": [["Sr", "3a", 0, 0, 0], ["Sr", "6c", 0, 0, 0.202], ["V", "6c", 0, 0, 0.4061], ["O", "6c", 0, 0, 0.3219], ["O", "18h", 0.1659, 0.8341, 0.5652]], "relaxed_in": "r²SCAN", "starting_structure": "a measured one from the Crystallography Open Database"}, "ground_state": {"method": "r²SCAN", "program": "our DFT code", "energy_above_hull_meV_per_atom": 0, "magnetic_order": "none"}, "notes_on_the_results": {"notes": ["Charges from +2 to −2 were calculated, in a supercell of 78 atoms whose images lie 10.9 Å apart. There, at one mean-value k-point, away from Γ, VASP relaxed 32 defect structures with PBEsol, and then, with r²SCAN, the best at each charge that the defect held. A relaxation stops, often at its first step in the second functional, once it is predicted to gain under 4 meV more in the first or 8 meV in the second, and that gain is counted. One that runs out of steps may have up to 50 meV left. The size correction (after Kumagai and Oba) uses a static permittivity taken as 9 to 76 by axis. In our DFT code's perturbation theory with r²SCAN a polar vibration is too near zero in frequency to fix the permittivity, and that vibration is taken as real and very soft. Of two sites it is on the one that is lowest at a charge of −2, by 1.60 eV in PBEsol. Its other charges were started only there, and on another site its levels may differ.", "The band edges are HSE06's, by our DFT code, 5.3 eV apart. Aligned by the mean electrostatic potential, HSE06's valence-band top lies 0.69 eV below r²SCAN's, and its conduction-band bottom 0.54 eV above r²SCAN's, whose gap is 4.06 eV with the supercell's settings. Unless it is said below, a deep level stays put while those edges move, so its depth changes by that edge's shift.", "The defect's levels aren't settled, since at a charge of +2 the whole cell rearranged. Started from the same rearrangement, the perfect supercell falls by 0.20 eV in PBEsol, so at the search's rough settings the crystal itself isn't stable.", "The study goes on without counting those runs of the defect, so none of the numbers below is settled. Started from the distortion around one of the defect's states, the perfect supercell falls by 0.19 eV in PBEsol, and each state's energy may hold a gain of that kind. As the Fermi level rises through the gap, the defect's charge goes from +2 to 0, then −2. (+2/0) lies 0.16 eV above the valence-band top and 5.12 eV below the conduction-band bottom. It takes more than one electron at once (negative U), and there the charge +1 lies 0.23 eV higher. (0/−2) isn't settled: at a charge of −1, not every starting structure settled in the search for a distortion that traps its hole. Whatever that state's energy, the charges 0 and −2 cross 1.14 eV above the valence-band top and 4.14 eV below the conduction-band bottom. The charge of 0 may not be stable at all, since the state at a charge of −1 may lie lower.", "At a charge of −2, its 10 nearest O (at first 2.41 to 2.87 Å away) move by 0.1 to 0.3 Å outwards. At a charge of 0, one O atom nearby moves 1.3 Å, and then has 1 O at 1.46 Å, while one other O atom moves 0.7 Å. At a charge of +2, one O atom nearby moves 1.3 Å, and then has 1 O at 1.46 Å, while 8 other O atoms move 0.6 to 0.8 Å, and 4 atoms have between them formed 2 O–O bonds of 1.45 Å.", "Formation energy, not settled: 0.27 eV with the Fermi level in mid-gap (2.95 eV at the valence-band top and −5.02 eV at the conduction-band bottom), under the conditions of growth that favour the defect most, with a chemical potential, counted from the element at 0 K, of −6.16 eV for Sr, in equilibrium with O₂ gas at 1000 K and 1 bar and solid Sr₂V₂O₇ from the Materials Project. Under the conditions that favour it least, it costs 4.19 eV more. Where the energy is below zero, the defect would form until it had moved the Fermi level.", "At a charge of +2 the defect can capture an electron from the conduction-band bottom, which frees 4.90 eV. Its luminescence isn't settled, since its levels aren't, so these numbers are only for information. The atoms then move, by 14.1 amu^½ Å in mass-weighted distance, and give 3.88 eV to phonons, so the emission peaks at 1.02 eV. Of that relaxation, 0.49 eV is the correction for the cell's size, mostly for the ions' polarisation beyond it. The motion and its forces are only those within the cell. By the forces that set off that motion, the phonons' mean energy is 45 meV, and so the Huang–Rhys factor is 87. That makes the band 0.98 eV wide at half its height in the cold, and 1.17 eV at 300 K. The two states' parabolas cross 0.07 eV up, which is the classical barrier to capture without light. Any error in HSE06's gap passes into these energies. This capture is at the level (+2/+1), 0.39 eV above the valence-band top and 4.90 eV below the conduction-band bottom. That isn't among the levels above, since the state at a charge of +1 misses being stable by 0.23 eV where it comes nearest. In that state, with one unpaired electron and 37% of the atoms' spin on five O, one O atom nearby moves 1.3 Å, and then has 1 O at 1.46 Å, while one other O atom moves 0.7 Å.", "At a charge of +2, +1 and 0 at least one starting structure didn't settle, or rearranged the whole cell, and is left out. At a charge of 0 or above, the vacancy's holes can bond the anions around it in many ways. So further starting structures brought those anions together, or moved one towards the empty site. The most promising new structures, if any, were also relaxed in r²SCAN, and count where it finds them clearly lower. A still lower one isn't ruled out. That near the valence-band top, and at so high a charge, (+2/0) may not lie in the gap at all, given the error of the correction for the cell's size. Not every starting structure settled in the search for a distortion that traps a hole at a charge of −2, so a lower state at a charge of −1 may have been missed. (+2/0) lies inside r²SCAN's own valence band, and is in the gap only if it really stays put while that edge moves to HSE06's.", "These further numbers aren't settled. Another state at a charge of +2 isn't counted, since the whole cell rearranged. If it is counted, then by r²SCAN's own states, at +2, +1, 0 and −2, (+2/0) lies 0.82 eV above the valence-band top. A rearranged cell's energy may include the 0.20 eV that the perfect supercell gains too. At a charge of −1 the search for a trapped hole found one that is bound by 1.15 eV, but without the hole that structure relaxes in PBEsol to 0.18 eV below the counted one at −2. The distortion that traps the hole costs 1.26 eV, so that its light would peak at 2.87 eV. With a calculated band mass of 2.3 free-electron masses, a hydrogen-like model would bind the hole at a charge of −1 by roughly 0.089 eV."]}, "run_times": {"this_property": ["Our DFT code, r²SCAN single point (13 atoms, 4×4×4 k-mesh): 6 s on 4 vCPUs (AMD EPYC).", "Our DFT code, HSE06 single point with band energies (13 atoms, 36 k-points, bands at 3 k-points): 18 s on 16 vCPUs (AMD EPYC).", "Our DFT code, r²SCAN single point with band energies (13 atoms, 100 k-points, bands at 4 k-points): 10 s on 4 vCPUs (AMD EPYC).", "Our DFT code, r²SCAN DFPT Γ-point phonons, permittivity and Born charges with their ground state (13 atoms, 4×4×4 k-mesh, further k-points of its own for the field's response): 19 s on 16 vCPUs (Intel Xeon).", "pydefect, finite-size charge corrections, 38 runs: 2 to 7 s each on 4 vCPUs, summing to 1.9 min.", "Its runs, timed or not, include those on the perfect crystal, and any on an element, but not those behind its hull of competing phases."]}}